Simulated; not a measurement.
{"step": "Rh(EtCp)(chd)* → Rh(chd)* + (EtCp)*", "covered_by": "(EtCp)*, 2 in the cell, or 1.3 a nm²", "abbreviations": {"EtCp": "ethylcyclopentadienyl, C7H9", "chd": "1,3-cyclohexadiene, C6H8"}, "face": "Rh(111)", "about": "Part of a network of reactions for the thermal atomic layer deposition of Rh on itself. The slab was cut from the crystal at rev-vdW-DF2's lattice (a = 3.811 Å), and is 6.6 Å thick, with its lowest 50% of atoms held. In rev-vdW-DF2's tests of this slab with Cl, CO and an adatom, a finer k-mesh than the energies' moved an energy of adsorption by up to 0.01 eV (0.6%), a wider cell (where the site was the same) by 0.04 eV (2.1%), and more held layers by 0.06 eV (3.0%), where the percentages are of those energies' mean size. The clean slab has no moment in rev-vdW-DF2, but r²SCAN+rVV10 has a magnetic state that is 3 meV an atom lower, which isn't used.", "method": "Plane-wave PAW DFT in our DFT code. rev-vdW-DF2 made the structures and vibrations, from starts that learned potentials proposed, and r²SCAN+rVV10, optB88-vdW and RPBE are single points on those structures. optB88-vdW is close kin to rev-vdW-DF2, so their agreement shows little. RPBE has no dispersion, so it binds large fragments too weakly, to the slab and to each other. A star marks what is adsorbed. Energies are electronic, with no zero-point energy unless they say so. PET-MAD ran with D3 dispersion. The slab is Rh100, with its lowest 50 atoms held, in a cell of 1.57 nm² by 27.5 Å, with a dipole correction. Its k-mesh is 2×2 shifted for structures and 3×3 for energies, which are extrapolated from a Gaussian smearing of 0.2 eV. Each energy had a search for lower electronic states. rev-vdW-DF2's also tested for a magnet, and the other methods have spin only where it found one. In a bond or a structure the slab's atoms are marked (s) and the layer's (l), and z is from the slab's highest atom under the layer alone. Atoms count as bonded within 1.22 times the sum of their covalent radii plus 0.1 Å, and hollows of different stacking aren't told apart. Wavenumbers are with the slab held still, so by the reduced mass the stretch of a bond to one of its atoms is too low, by up to about half where that atom is much the lighter. The layer is held still too, so the stretch of a heavy atom's bond to one of its light atoms can be several times too low. The layer's copies are spectators, and whatever the equation names is added to them. Every structure has that same count, which stay whole on the slab but are arranged anew, and its energy is taken against the layer alone, as its own search arranged it, which needn't be the lowest way. What is added can squeeze the spectators into the rest of a small cell, which can cost more than on a wide face at this coverage. Only a metal atom that is added, bare or in a complex, may bond to spectators, and not if one of its ligands is their like. Any other bond to one counts as another species, and so as another step. Whether such a layer would form, or last at a process's temperature, isn't tested here. Each reactant and product is at its lowest found, in a cell of its own with the whole layer. But Rh(EtCp)(chd)* was sought by landing the free molecule, so a lower form may lie behind a barrier. A path may pass through such a form, and the values still count from the given one.", "the_layer_alone_in_rev-vdW-DF2": {"copies_by_their_bonds": {"C to 1 Rh (×5)": 2}}, "search": "The learned potential PET-MAD began 32 scans, tried tops in 96 further arrangements of the spectators, and refined the lowest. DFT tried 4 of its lowest paths, and a lower one may exist. Moves between sites, of the spectators too, are taken to be faster than the step.", "known_errors": ["Against 15 barriers of small molecules on Ru, Rh, Ir and NiAl, derived from measurements (three are those of functionals that match molecular beams, one of them RPBE), the mean absolute error was 0.41 eV (46% of the mean size) in rev-vdW-DF2, 0.50 (55%) in r²SCAN+rVV10, 0.35 (39%) in optB88-vdW and 0.16 (18%) in RPBE. On average rev-vdW-DF2 put the 7 from the gas 0.56 eV (77%) too low, the 5 splittings on the surface 0.29 eV (31%) too low and the 3 recombinations 0.28 eV (22%) too high. In rev-vdW-DF2, 29 differences between them of over 0.2 eV (0.87 on average) were 58% off, and 86% had the right sign. So rev-vdW-DF2 missed our pass mark (0.2 eV and 25%, with differences under 50% off and 85% right in sign). RPBE met it. Trends between faces are barely tested. No measured case had a halogen, a precursor or a large ligand, or was on Mo or a silicide.", "In all 26 whole reactions that were checked against tabulated enthalpies (of metal halides, carbonyls and RuO₄), all four methods put the way from the gaseous precursor to the film too far uphill, by a mean 1.6 to 1.9 eV a molecule (47% to 57% of the mean size). Their spread doesn't show this error, and how it's shared among the steps is unknown.", "That check is of clean faces. Among spectators only two values were checked, water's binding among O on Ru and CO's barrier to burning among O on Rh (with 0.44 of a layer, against the measured 0.5), and the mean absolute error was 0.18 eV (20% of the mean size) in rev-vdW-DF2, 0.33 (37%) in r²SCAN+rVV10, 0.18 (21%) in optB88-vdW and 0.27 (30%) in RPBE. These are too few for a pass.", "A lower arrangement may exist. A fragment that is no step's reactant has seldom had such a start.", "Of 161 random states and tops on covered faces, a search twice as long from another seed found one lower by over 0.1 eV for 29 (18%), by 1.12 eV at most, and only a higher one for 25. It found one for 1 of the 2 that had none.", "In 14 random cases with no spin in the narrower cells, VASP's r²SCAN+rVV10 gave the saddles' heights over their two ends within 0.008 eV of this program's on average (1.0% of their mean size), and 0.04 eV at worst."], "outcome": "On the lowest proposed path DFT couldn't converge this step's saddle, so the barrier is only an estimate, which may be too high or too low. The top is no stationary point: DFT relaxed it with its reacting coordinates held where PET-MAD's path was highest, and with springs on any other bond within the adsorbate that was about to part. ", "in_rev-vdW-DF2": {"apart": {"Rh(EtCp)(chd)*": "C to 1 Rh (×3)"}, "at_the_top": {"bonds_to_the_slab_Å": {"C9–Rh(s)": [2.2], "C10–Rh(s)": [2.26], "C12–Rh(s)": [2.22], "C14–Rh(s)": [2.17], "C16–Rh(s)": [2.18]}, "own_bonds_Å": {"C2–C6": 1.52, "C6–C9": 1.51, "Rh1–C10": 2.32, "C9–C10": 1.49, "Rh1–C12": 2.1, "C10–C12": 1.48, "C12–C14": 1.47, "C9–C16": 1.45, "C14–C16": 1.48, "Rh1–C18": 2.11, "Rh1–C20": 2.11, "C18–C20": 1.44, "Rh1–C22": 2.16, "C20–C22": 1.42, "C22–C24": 1.51, "C24–C27": 1.55, "Rh1–C30": 2.17, "C18–C30": 1.42, "C27–C30": 1.51}, "bader_charge_e": -0.04, "bader_charges_e": {"Rh1": 0.38, "C2": 0.01, "C6": 0.06, "C9": -0.05, "C10": -0.22, "C12": -0.22, "C14": -0.12, "C16": -0.09, "C18": -0.09, "C20": -0.08, "C22": -0.06, "C24": 0.06, "C27": 0.06, "C30": -0.06}, "work_function_eV": {"the_layer_alone": 4.13, "with_it": 3.3}, "wavenumbers_cm-1": "13i 37 50 53 76 83 86 108 112 132 149 165 222 235 245 265 323 333 349 389 423 437 497 507 531 559 563 576 614 679 738 743 765 777 794 809 812 836 837 867 883 905 909 922 960 967 984 987 998 1026 1043 1049 1098 1113 1130 1157 1166 1222 1230 1233 1243 1258 1260 1303 1320 1325 1349 1365 1390 1399 1408 1416 1417 1434 1445 1465 2817 2820 2895 2909 2910 2922 2950 2957 2973 2997 3024 3041 3046 3073 3073 3086 3089", "to_the_nearest_spectators_Å": ["H3–H(l) 2.32", "Rh1–H(l) 3.10"], "structure_Å": "Rh1 0.00 0.00 3.98; C2 -4.46 -0.99 3.06; H3 -4.87 -1.40 2.12; H4 -4.00 -1.83 3.61; H5 -5.30 -0.62 3.67; C6 -3.46 0.12 2.78; H7 -3.14 0.58 3.74; H8 -3.95 0.93 2.21; C9 -2.20 -0.30 2.06; C10 -1.05 0.64 2.01; H11 -1.10 1.72 2.23; C12 0.20 -0.15 1.90; H13 1.21 0.28 2.00; C14 -0.18 -1.57 1.97; H15 0.46 -2.38 2.30; C16 -1.66 -1.64 2.01; H17 -2.16 -2.52 2.42; C18 -0.02 0.77 5.95; H19 0.15 1.84 6.11; C20 1.08 -0.14 5.80; H21 2.11 0.22 5.82; C22 0.75 -1.46 5.39; H23 1.57 -2.10 5.06; C24 -0.50 -2.17 5.88; H25 -0.78 -2.92 5.13; H26 -0.26 -2.73 6.80; C27 -1.66 -1.18 6.12; H28 -2.56 -1.50 5.56; H29 -1.95 -1.18 7.18; C30 -1.31 0.23 5.70; H31 -2.14 0.93 5.63; Rh(s) -2.38 -1.10 0.02; Rh(s) -1.04 1.25 -0.16; Rh(s) 0.34 -1.12 -0.09; H(l) -6.40 -3.11 2.48; H(l) 3.07 -0.01 3.58"}}, "notes": ["The clean face's top is no saddle.", "The two faces' tops are bound in unlike ways, so their difference includes a change of path.", "In RPBE the reactant lies above the free molecule at this structure, so barriers and rates from that state mean little there."], "doubts": ["The barrier to getting through the layer from the gas has no estimate here, and may be what limits this step."], "run_times": ["a search for a fragment's layers with the learned potential PET-MAD (196 atoms): 5,414 s on 16 vCPUs (AMD EPYC).", "anneals by molecular dynamics, and relaxations with a learned potential, and not DFT (132 atoms): 115 s on one shared H100.", "relaxations with a learned potential, and not DFT (132 atoms): 2 s on one shared H100.", "rev-vdW-DF2 relaxation of a slab in our DFT code, 4 runs (132 atoms): 278 to 805 s each on 16 vCPUs (AMD EPYC).", "rev-vdW-DF2 single point on a slab in our DFT code, with a search for lower electronic states, 3 runs (132 to 163 atoms): 97 to 2,076 s each on 16 vCPUs (AMD EPYC, Intel Xeon).", "a search for a fragment's poses with the learned potential PET-MAD (131 atoms): 1,600 s on 16 vCPUs (AMD EPYC).", "a search for a step's saddles with the learned potential PET-MAD, 2 runs (131 to 163 atoms): 7,043 to 9,209 s each on 16 vCPUs (Intel Xeon).", "a search for a fragment's poses among spectators with the learned potential PET-MAD (163 atoms): 739 s on 16 vCPUs (AMD EPYC).", "rev-vdW-DF2 search for a saddle and its ends in our DFT code, with the learned potential PET-MAD choosing the steps (163 atoms): 8,777 s on 16 vCPUs (AMD EPYC).", "r²SCAN+rVV10 single point on a slab in our DFT code, with a search for lower electronic states, 2 runs (132 to 163 atoms): 463 to 724 s each on 16 vCPUs (AMD EPYC).", "optB88-vdW single point on a slab in our DFT code, with a search for lower electronic states, 2 runs (132 to 163 atoms): 140 to 244 s each on 16 vCPUs (AMD EPYC, Intel Xeon).", "RPBE single point on a slab in our DFT code, with a search for lower electronic states, 2 runs (132 to 163 atoms): 162 to 384 s each on 16 vCPUs (AMD EPYC, Intel Xeon).", "rev-vdW-DF2 force constants of an adsorbate by finite differences in our DFT code, 6 runs (163 atoms): 1,455 to 2,868 s each on 16 vCPUs (AMD EPYC, Intel Xeon)."]}